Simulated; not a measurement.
{"film": "amorphous InGaZnO₄ (cooled at 270 K/ps)", "defect": "one added H", "method": "Plane-wave PAW DFT in VASP 6.6.1, with the potentials In_d, Ga_d_GW, Zn, O and H, at 450 eV, in a periodic amorphous cell of about 72 metal atoms, made self-consistent at the one k-point (¼, ¼, ¼). Each run begins with a rough one in PBEsol, which in a charged cell gives a BRMIX warning, as it starts from neutral atoms. Every run is a single point at a structure that r²SCAN relaxed in our DFT code, in a cell that a learned potential had quenched. A defect's structure is a minimum from a search about one site. It needn't be the lowest there, nor its charge the stable one. The cell has one defect for about 100 O, and a uniform background cancels any charge. Its O are matched to the perfect film's by the least movement, which also names any vacant site, and a distance from the defect is from the nearest of that site and its H. r²SCAN and LAK are meta-GGAs, and HSE06 is a screened hybrid. A shift is a core electron's binding energy, as XPS sees it, less its element's mean in the perfect cell. An initial-state shift has no hole, and is that of the depth of r²SCAN's 1s level, for the metals too. A shift with the hole comes from the cost in total energy of taking an electron from one atom's O 1s, In 3d, Ga 2p or Zn 2p shell and out of the cell, while the valence electrons relax, without spin, and the atoms and the other core electrons are held. That cost less the 1s level's depth is set against its mean over eight O, or two atoms of that metal, drawn at random from the perfect cell, and the difference is added to the initial-state shift. A defect's cell is aligned with the perfect one on the levels of the half of the atoms that lie furthest from the defect. The atoms described are any hydroxyl's O, the nearest metal to any H on metal and, where electrons are trapped, the nearby metal or pair of metals whose spheres gain most s electrons in r²SCAN. Beside an H, those must also match the metals that hold the electrons in our DFT code. If that leaves no O or no metal, the most changed one is added, which is that within 4 Å whose 1s level the defect moves most, up or down. In, Ga and Zn count as bonded to O within 2.65, 2.35 and 2.5 Å, and to H within 2.45, 2.2 and 2.25, and H to O within 1.3.", "film's_making": "The film is modelled by 8 cubic, periodic and stoichiometric cells of 168 atoms, with no surface and no hydrogen of their own. A learned potential cooled each from a melt, at 270 K/ps from 1,900 to 700 K, at no pressure. r²SCAN relaxed the cells to zero pressure, though a cube keeps a shear stress of about 1 GPa, and aged them: it put a vacancy (neutral, and +2) or a proton at each O, or a hydride beside each metal atom, relaxed, undid that and relaxed again, and kept any form that was over 0.04 eV lower with no O–O or metal–metal bond. A wider search can still find lower ones. A sputtered or ALD film isn't made so, and its structure may differ.", "known_errors": "An initial-state shift can have the wrong sign beside a defect: in our first 450 or so defects, r²SCAN's hole added 0.4 to 1.0 eV at a hydroxyl, and took 0.3 to 1.0 eV from a metal with trapped electrons, 0.2 ± 0.1 from a hydride's metal and 0.1 ± 0.2 from an O beside a vacancy. Beside a charged defect that was alone, with no free carriers, the shifts would be roughly 0.2 eV higher for each positive charge and lower for each negative one, which can be 100% of them, and that isn't added. The few drawn atoms leave the zero of the shifts with a hole unsure by about 0.04 eV, or 8% of a shift of 0.5 eV. In five defects' cells, a cutoff of 600 eV or four k-points moved r²SCAN's shifts by at most 0.01 eV, or 2% of their mean size. Between gases, such shifts were within about 5% of those of PySCF with all electrons, though each metal had only two or three gases. No larger cell was tried, and no second code has repeated a film.", "lab_check": "Against hydroxyls' measured O 1s shifts in eight crystalline hydroxides and oxyhydroxides, r²SCAN's were 14% (0.16 eV) off on average, mostly too small, which passes our bar of 25%. LAK's and HSE06's were 12% off. In amorphous InGaZnO₄, ZnGa₂O₄ and ZnAl₂O₄, seven separations of O 1s from a metal's line, less the same in that metal's own oxide, were 92% (0.23 eV) off in r²SCAN, which misses that bar, though the sources themselves scatter by 0.1 to 0.3 eV. The shifts of metal–metal bonds in GaSe and InSe had the right sign and were 33% too small, but are too few for a test. No shift at a vacancy or a hydride was checked.", "series": "XPS shifts: added H atoms in amorphous InGaZnO₄ (cooled at 270 K/ps)", "cell": {"name": "cell 2, site 133", "atoms_with_no_defect": "In24 Ga24 Zn24 O96", "side_Å": 13.05, "film's_density_g/cm³": 5.75}, "charge": "+1", "hydrogen_is": "a hydroxyl", "atoms_within_4_Å_of_the_defect_or_described_below,_by_their_numbers_in_this_cell,_xyz_in_Å": "H 168: 0.00 0.00 0.00; O 143: 0.76 -0.46 -0.42; O 133: -1.36 1.02 0.10; Zn 57: 2.14 0.91 -0.15; In 15: 0.52 -0.13 -2.52; Ga 46: -2.44 -0.01 -0.97; Zn 56: -1.27 -2.06 1.09; O 166: 0.07 -1.53 2.21; O 98: 1.15 1.87 -1.81; O 127: -2.33 -1.80 -0.43; In 1: -0.51 2.79 -0.91; O 118: -1.62 -0.61 -2.56; Zn 51: -1.96 1.86 1.80; Zn 64: 1.53 -2.60 1.63; O 73: 2.12 2.48 1.10; O 94: 0.30 -2.74 -2.29; Zn 61: -0.78 -0.39 3.48; O 81: -0.52 1.61 3.20; O 152: 2.35 -2.80 -0.10; Ga 38: -1.52 -2.67 -2.02; O 101: 3.31 0.01 1.79; O 114: -1.14 3.56 1.03; O 147: 3.80 0.30 -1.00", "about_this_form": ["A wider search in r²SCAN has since found a lower form at this site and charge."], "atoms": [{"line": "O 1s of atom 143", "is": "a hydroxyl's O", "neighbours_(and_how_many_O_each_metal_has)": "Zn at 1.97 Å (5 O), In at 2.13 Å (6 O); H at 0.984 Å", "from_the_defect_Å": 0.98, "in_the_perfect_film": "Zn at 1.89 Å (4 O), Zn at 1.97 Å (5 O), In at 2.09 Å (6 O)", "moved_from_there_Å": 0.66, "initial-state_shift_in_r²SCAN_eV": -0.16, "of_which_the_change_from_the_perfect_film_eV": 0.29, "shift_with_the_hole_eV": {"r²SCAN": 0.35, "LAK": 0.46, "HSE06": 0.33}}, {"line": "Zn 2p of atom 56", "is": "the most changed metal within 4 Å", "neighbours": "O at 1.82, 1.87 and 1.99 Å; nearest metal Zn at 2.90 Å", "from_the_defect_Å": 2.66, "in_the_perfect_film": "O at 1.89, 1.92, 2.03 and 2.14 Å; nearest metal Zn at 2.71 Å", "moved_from_there_Å": 1.77, "initial-state_shift_in_r²SCAN_eV": 0.7, "of_which_the_change_from_the_perfect_film_eV": 0.48, "shift_with_the_hole_eV": {"r²SCAN": 0.47, "LAK": 0.5, "HSE06": 0.47}}], "other_atoms_within_4_Å": {"columns": "the atom (and its neighbours), its distance from the defect in Å, its initial-state shift in r²SCAN, and the change in that from the perfect film, in eV", "rows": ["O 133 (InGaZn, was InGaZn2) 1.70 0.06 -0.50", "Zn 57 (5 O) 2.33 -0.26 0.10", "In 15 (6 O) 2.58 0.00 0.05", "Ga 46 (4 O) 2.62 0.13 -0.20", "O 166 (Zn3, was Zn4) 2.69 -0.38 -0.82", "O 98 (In2Zn2) 2.85 -0.27 0.18", "O 127 (Ga2Zn, was InGa2Zn) 2.97 0.38 0.05", "In 1 (5 O, was 6 O) 2.98 0.44 0.22", "O 118 (In2Ga2) 3.09 0.42 -0.14", "Zn 51 (4 O) 3.25 0.16 -0.17", "Zn 64 (4 O) 3.42 -0.28 -0.21", "O 73 (InGaZn2, was In2Zn2) 3.44 0.41 0.68", "O 94 (In2Ga2) 3.58 -0.01 0.06", "Zn 61 (4 O) 3.59 -0.54 -0.32", "O 81 (InGaZn2) 3.62 0.36 0.02", "O 152 (InGaZn) 3.66 -0.52 0.00", "Ga 38 (5 O) 3.68 -0.18 -0.07", "O 101 (InGaZn2) 3.76 -0.04 0.03", "O 114 (In3Zn) 3.88 0.38 0.15", "O 147 (In2Zn2) 3.94 -0.19 0.07"]}, "initial-state_shifts_in_r²SCAN_of_the_cell's_95_O_other_than_a_hydroxyl's": {"mean_change_from_the_perfect_film_of_the_12_within_4_Å_eV": -0.02, "greatest_eV": {"here": 0.74, "at_the_same_sites_in_the_perfect_film": 0.89}, "number_over_+0.8_eV": {"here": 0, "at_the_same_sites_in_the_perfect_film": 3}}, "rough_addition_to_the_shifts_beside_the_defect_if_it_were_alone,_with_no_background_or_free_carriers,_as_a_point_charge_in_the_film's_calculated_static_permittivity_eV": 0.21, "mean_seconds_for_one_hole_on_16_vCPUs,_with_the_last_two_starting_from_r²SCAN's_orbitals": {"the start in PBEsol": 292, "r²SCAN": 382, "LAK": 442, "HSE06": 2390}, "run_times": ["r²SCAN ground state, with core levels and field gradients, in VASP, 2 runs (168 to 169 atoms): 483 to 799 s each on 16 vCPUs (AMD EPYC, Intel Xeon).", "single points with a core hole in r²SCAN, then LAK, then HSE06, in VASP, 2 runs (169 atoms): 3,326 to 3,690 s each on 16 vCPUs (Intel Xeon).", "LAK ground state, with core levels and field gradients, in VASP (169 atoms): 978 s on 16 vCPUs (AMD EPYC).", "HSE06 ground state, with core levels and field gradients, in VASP (169 atoms): 3,031 s on 16 vCPUs (AMD EPYC)."]}